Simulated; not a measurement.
{"formula": "NaHg2OsO4", "space_group": "I-4m2", "property": "refractive index and optical absorption", "method": {"name": "r²SCAN+rVV10 by independent particles, moved to HSE06's gap, without excitons, local fields, phonons or spin–orbit coupling", "program": "dft", "known_error": "We have no test on magnets, and in our tests on 54 other crystals with direct gaps over 1.2 eV, it missed the refractive index measured below the gap by 3% on average."}, "notes": ["Spin–orbit coupling, which is left out, may change the gap and this spectrum.", "The onsets share the error of HSE06's gap. In our one test on a magnet of a 4d or 5d metal HSE06's gap was about 2 eV wider than the measured one, and in 44 magnetic insulators of 3d metals it missed by 0.7 eV on average.", "The remaining notes are on the crystal's structure and ground state.", "Without a U, the gap in r²SCAN+rVV10 of a compound with moments on an open d shell can be several times too narrow.", "The magnetic orders were compared without spin–orbit coupling, which is strong on Os, and can change which is lowest.", "r²SCAN+rVV10 can choose the wrong magnetic order, or give one to a crystal that really has none."], "caution": "Some of these results are doubtful; see the notes after them.", "values": {"refractive_index_at_long_wavelengths": 2.05, "electronic_permittivity": 4.2, "refractive_index_at_589_nm": 2.16, "refractive_index_at_589_nm_by_polarisation": {"across c": 2.08, "along c": 2.31}, "birefringence_at_long_wavelengths": 0.141, "birefringence_at_589_nm": 0.224, "abbe_number": null, "onset_of_direct_absorption_at_1_per_μm_eV": 1.49, "onset_above_band_gap_eV": 0.05, "onset_of_direct_absorption_at_10_per_μm_eV": 3.33, "direct_absorption_at_589_nm_per_μm": 0.071, "efficiency_of_an_ideal_solar_cell_0.5_μm_thick_by_direct_absorption_percent": 11.6}, "structure": {"cell": {"a": 6.73, "c": 7.916}, "sites": [["Na", "2a", 0, 0, 0], ["Hg", "2b", 0, 0, 0.5], ["Hg", "2c", 0, 0.5, 0.25], ["Os", "2d", 0, 0.5, 0.75], ["O", "8i", 0.296, 0, 0.1153]], "relaxed_in": "r²SCAN+rVV10", "starting_structure": "a calculated one from the Alexandria database"}, "ground_state": {"method": "r²SCAN+rVV10", "program": "dft", "energy_above_hull_meV_per_atom": 168, "magnetic_order": "antiferromagnetic"}, "notes_on_the_results": {"notes": ["Every transition is moved up by 1.22 eV, which makes the least direct gap 1.48 eV, as in HSE06. The band gap in HSE06 is 1.44 eV, and without phonons nothing is absorbed between the two.", "The transition across r²SCAN+rVV10's least direct gap is forbidden or nearly so: its Kane energy 2|p|²/m is under 0.01 eV. The first transition at that point whose mean Kane energy is 1 eV or more lies 2.20 eV higher.", "Some polarisation reaches 1 per μm at 1.49 eV, but from 1.60 to 2.38 eV none does, and only at 2.39 eV do they all. By axis, it is first reached at 1.49 eV across c and 2.39 eV along c. In between, the strongest absorption falls back to 0.00 per μm, at 2.30 eV.", "Up to 8 eV, the mean ε₂, smoothed by 0.1 eV, has peaks of 0.45 at 2.4 eV, 2.0 at 3.8 eV, 8.0 at 5.8 eV and 4.1 at 7.7 eV.", "Light of 589 nm lies above the direct gap, so the index there is the real part of a complex one, which we haven't tested and which can change fast with the wavelength. The mean index rises by 0.0311 from 656 to 486 nm, for an Abbe number of 37.3, which doesn't count, since the crystal absorbs at or near those wavelengths.", "Sunlight (AM1.5G) offers 31.1 mA/cm² above the band gap of 1.44 eV, of which a film 500 nm thick on a mirror, with no reflection at its front, absorbs 11.3. With only the radiative loss of a perfect absorber with that gap, a film's efficiency would be 11.6%. That is as uncertain as the absorption near the edge.", "The shift exceeds the gap that it corrects, so the strength of the absorption near the edge is uncertain. Where that absorption is strong, the index is uncertain too, even at long wavelengths. In a magnet one shift for all transitions is crude, and those within an ion's own shell, which colour many such crystals, are missing. If p, d or f levels of Hg and Os form a band edge, spin–orbit coupling mixes them, which can brighten a weak or forbidden transition, though not one that parity forbids, and can shrink the spread between polarisations.", "A weaker band lies below the main absorption, and the onset at 1 per μm may be either's.", "HSE06 can hold up moments and open a false gap in a compound of a 4d or 5d metal that is really a metal, as many ruthenates and molybdates are."]}, "run_times": {"this_property": ["HSE06 single point with band energies (16 atoms, 3×3×3 k-mesh, bands at 6 k-points, spin-polarised): 60 s on 16 vCPUs (Intel Xeon).", "r²SCAN+rVV10 single point with independent-particle optics (16 atoms, 256 k-points, 167 bands, k·p interpolation between the k-points, spin-polarised): 1.9 min on 16 vCPUs (Intel Xeon).", "r²SCAN+rVV10 single point with independent-particle optics (16 atoms, 256 k-points, 1 k-point for the optics, 30 empty bands, spin-polarised): 32 s on 16 vCPUs (Intel Xeon).", "Together these used 55 vCPU-minutes."]}}